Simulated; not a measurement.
{"formula": "Sn7GeO16", "space_group": "Immm", "property": "point defect", "of": {"defect": "Al on Ge's site"}, "method": {"name": "HSE06 supercell at one k-point, with the atoms held where r²SCAN left them after a search in PBEsol, and corrected for its size", "program": "VASP 6.6.1, with our DFT code for the band gap and the permittivities, and pydefect 0.10.1 for the correction", "known_error": "Only two deep acceptors' levels were checked, which were 0.06 and 0.13 eV deeper than measured; it binds localised holes less deeply than our study in r²SCAN, by up to 2 eV in the widest gaps."}, "notes": ["Charges from +1 to −1 were calculated, in a supercell of 120 atoms whose images lie 12.3 Å apart. There, at one mean-value k-point, away from Γ, VASP relaxed seven defect structures with PBEsol, and then, with r²SCAN, the best at each charge that the defect held. A relaxation stops, often at its first step in the second functional, once it is predicted to gain under 4 meV more in the first or 8 meV in the second, and that gain is counted. One that runs out of steps may have up to 50 meV left. The size correction (after Kumagai and Oba) uses a static permittivity of 9.9 to 13.1 by axis.", "Only the nearest neighbours are listed, so longer bonds may be left out.", "The remaining notes are on the crystal's structure and ground state.", "The gap of an oxide of Zn, Cd, In or tetravalent Sn in r²SCAN is often half the real one."], "caution": "Some of these results are doubtful; see the notes after them.", "values": {"host_band_gap_eV": 2.84, "stable_charges": [0, -1], "further_charges_may_be_stable": true, "transition_levels": [{"charges": "0/-1", "above_valence_band_eV": 0.64, "below_conduction_band_eV": 2.2}]}, "structure": {"cell": {"a": 6.671, "b": 6.682, "c": 12.634}, "sites": [["Sn", "2a", 0, 0, 0], ["Sn", "4i", 0, 0, 0.2544], ["Sn", "4j", 0.5, 0, 0.1233], ["Sn", "4j", 0.5, 0, 0.3765], ["Ge", "2c", 0.5, 0.5, 0], ["O", "4e", 0.3035, 0, 0], ["O", "4f", 0.2051, 0.5, 0], ["O", "8l", 0, 0.1872, 0.3849], ["O", "8l", 0, 0.1944, 0.1268], ["O", "8m", 0.3064, 0, 0.2491]], "relaxed_in": "r²SCAN", "starting_structure": "an ordered model of a disordered alloy, made by putting other elements into a structure from the Materials Project or the Crystallography Open Database and relaxing it with the learned potential PET-OMat"}, "ground_state": {"method": "r²SCAN", "program": "our DFT code", "energy_above_hull_meV_per_atom": 20, "magnetic_order": "none"}, "notes_on_the_results": {"notes": ["VASP then ran HSE06 on two of the defect's structures and on the perfect cell, with the atoms held. Those are the states that were stable in r²SCAN or might become so, and the hybrid hasn't tested any other charge. The valence-band top is the perfect cell's highest level, moved by r²SCAN's step from its k-point to the true top, and the gap of 2.8 eV is HSE06's by our DFT code. These values leave out spin–orbit coupling, which hardly changes the ground state's gap.", "As the Fermi level rises through the gap, the defect's charge goes from 0 to −1. (0/−1) lies 0.64 eV above the valence-band top and 2.20 eV below the conduction-band bottom. No positive state was found to be stable in the gap (but no starting structure put a second hole into the first one's distortion).", "Counting from the valence-band top, the study from r²SCAN's energies, in the same gap, has (0/−1) at 0.93 eV. That study's energy at a charge of 0 isn't plain r²SCAN's, whose self-interaction tends to spread a carrier. The trapped hole's energy is taken from its orbital, as calculated in the same structure without that carrier.", "At a charge of −1, it has 6 O at 1.92 to 1.99 Å, where Ge had 6 O at 1.92 to 1.97 Å. At a charge of 0, with one unpaired electron and 76% of the atoms' spin on one O, it has 6 O at 1.87 to 2.13 Å, where Ge had 6 O at 1.92 to 1.97 Å.", "With self-interaction taken out, the study in r²SCAN traps a hole 0.93 eV from the valence-band top, at a charge of 0. Methods can differ by half an eV or more on such a carrier, even on one structure.", "HSE06 often makes so wide a gap too narrow, by a few tenths of an eV or, in the widest, by over 2 eV, so levels may lie further from one edge or both than is given, and one just inside the true gap may be missed."]}, "run_times": {"this_property": ["Our DFT code, r²SCAN single point (24 atoms, 32 k-points): 11 s on 4 vCPUs (AMD EPYC).", "Our DFT code, HSE06 single point (24 atoms, 32 k-points): 51 s on 16 vCPUs (AMD EPYC).", "Our DFT code, r²SCAN single point with band energies (24 atoms, 75 k-points, bands at 4 k-points): 14 s on 4 vCPUs (AMD EPYC).", "Our DFT code, r²SCAN DFPT Γ-point phonons, permittivity and Born charges with their ground state (24 atoms, 72 k-points, further k-points of its own for the field's response): 2.2 min on 16 vCPUs (AMD EPYC).", "pydefect, finite-size charge corrections, 12 runs: 2 to 4 s each on 4 vCPUs (AMD EPYC), summing to 31 s.", "Its runs, timed or not, include those on the perfect crystal, and the semilocal search for the defect's structures."]}}